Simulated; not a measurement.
{"formula": "Cs3TlBi2", "space_group": "Ibam", "property": "band gap under pressure", "method": {"name": "r²SCAN+rVV10, from cells of slightly less and more volume with the shape and atoms relaxed, at 0 K", "program": "dft", "known_error": "In our tests of r²SCAN on nine mostly stiff crystals without moments, the gap's dE/d ln V was on average 1.0 eV from the measured one and its dE/dP 7 meV per GPa, though a soft crystal's error per GPa can be many times that."}, "notes": ["The remaining notes are on the crystal's structure and ground state.", "The ground state's two gaps alone don't show whether spin–orbit coupling has inverted the bands.", "Without spin–orbit coupling, the gap in r²SCAN+rVV10 of a compound of Pb, Bi or Po can be far wider than the real one, as it is in PbTe and Bi₂Te₃.", "With spin–orbit coupling a gap in r²SCAN+rVV10 is usually too narrow, unless the bands are inverted, so it needn't be nearer the real one than the gap without."], "caution": "Some of these results are doubtful; see the notes after them.", "values": {"gap_slope_with_pressure_meV_per_GPa": 162, "gap_slope_with_log_volume_eV": -1.64, "least_direct_gap_slope_with_log_volume_eV": -1.58, "hydrostatic_bulk_modulus_GPa": 10.1}, "structure": {"cell": {"a": 9.02, "b": 16.485, "c": 7.918}, "sites": [["Cs", "4a", 0, 0, 0.25], ["Cs", "8j", 0.218, 0.3337, 0], ["Tl", "4b", 0.5, 0, 0.25], ["Bi", "8j", 0.1853, 0.6003, 0]], "relaxed_in": "r²SCAN+rVV10", "starting_structure": "a calculated one from the Alexandria database"}, "ground_state": {"method": "r²SCAN+rVV10", "program": "dft", "energy_above_hull_meV_per_atom": 36, "band_gap_eV": 0.37, "band_gap_with_spin_orbit_eV": 0.06, "magnetic_order": "none"}, "notes_on_the_results": {"notes": ["With 1% less and more volume (steps of 0.01 in ln V), and the shape and atoms relaxed, the pressure changes by +0.10 and −0.10 GPa, which is a bulk modulus of 10.1 GPa. Each 1% of volume changes a by 0.61%, b by 0.13% and c by 0.27%.", "The r²SCAN+rVV10 gap changes by +17 meV when squeezed and by −16 meV when stretched, so dE/d ln V is −1.64 eV and dE/dP is 162.5 meV per GPa.", "The least direct gap changes by +16 meV when squeezed and by −15 meV when stretched, so its dE/d ln V is −1.58 eV and its dE/dP is 156.3 meV per GPa.", "Spin–orbit coupling more than halves the gap in r²SCAN+rVV10, so these values, which leave it out, may be far off."]}, "run_times": {"this_property": ["r²SCAN+rVV10 relaxation in a fixed cell, 8 runs (12 atoms, 72 k-points): from 11 s to 31 s (both of those: 3 steps) on 16 vCPUs, summing to 2.3 min.", "r²SCAN+rVV10 single point with band energies, 3 runs (12 atoms, 48 k-points, bands at 22 k-points): 10 to 13 s each on 16 vCPUs (Intel Xeon), summing to 34 s.", "Together these used 45 vCPU-minutes."]}}